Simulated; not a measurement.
{"reaction": "[Pb(H₂O)₆]²⁺ + C₆H₅N₃ ⇌ [Pb(C₆H₅N₃)(H₂O)₄]²⁺ + 2 H₂O", "what": "Binding of C₆H₅N₃, to give Pb(II) with 1 × benzotriazole, at a net charge of +2", "ligand": {"name": "benzotriazole", "as_a_neutral_molecule": "C₆H₅N₃", "SMILES_without_its_movable_protons,_and_with_its_donors_numbered": "c12ccccc1[n-:1][n:2][n:3]2"}, "about": "An equilibrium in water at 25 °C and infinite dilution, of the sort that decides what wet etches, cleans and polishes dissolve and keep in solution. A complex here has one central atom, and is given in its lowest form found, with whatever number of bound waters that has. Ions and ligands are crossed to fill series, so many of these species would really precipitate, polymerise or react further, or form too slowly to be seen, and none of that is considered.", "series": ["Binding of C₆H₅N₃, to give M(II) with 1 × benzotriazole, at a net charge of +2", "Binding of L, with a charge of 0, to give Pb(II) with 1 × L, at a net charge of +2", "Binding of C₆H₅N₃, to give Pb(II) with n × benzotriazole, at a net charge of +2"], "method": {"solvent": "There are two models of the water, both inside a continuum. The fuller one gives each solute 12 explicit outer waters, beyond any that are bound to its centre. The other has no outer waters. The continuum has no hydrogen bonds, and hydrates small or highly charged ions too weakly, so without outer waters a reaction that neutralises charge is often too favourable by many powers of ten.", "structures": "The learned potential OrbMol-v2, with a cheap continuum and corrections from DFT, searched the number of bound waters, the donors, the protons' places, the shape and the conformation. The lowest forms were then relaxed in B3LYP-D4 by PySCF, in C-PCM water with SMD's radii, with def2-SVP on H to F, def2-TZVP on heavier atoms (less the main groups' f functions), and diffuse functions on N, chalcogens and halogens. They were ranked by their free energy in ωB97M-V, the main method, less 8 kJ/mol for each bound water, which is our estimate of its gain from outer waters. The lowest was given outer waters, as were any close second and any likely form with one or two more bound waters, which may last only among outer ones. The lowest of those was then taken, by that method and the potential's vibrations, or by DFT's own where those were in doubt. It's used in every method. The model with no outer waters uses the form from which that cluster was begun, which needn't be its own lowest. Except under its clusters, a species is described below as it is with no outer waters.", "outer_waters": "The learned potential searched about 250 arrangements of the outer waters on that form, and B3LYP-D4 relaxed the whole of the likeliest cluster in which the solute keeps its protons and ligands. Its vibrations are from one-sided differences of DFT's forces, less the potential's estimate of their anharmonic error. A solute X has the chemical potential of X(H₂O)₁₂, less that of (H₂O)₁₂ at a twelfth of the liquid's concentration. One minimum so stands for the liquid's many arrangements. Bound waters may come off as it relaxes, which leaves more than 12 outer ones, and those further ones are subtracted at water's own chemical potential. The solute's conformation isn't searched again among the waters, so it may keep an inner hydrogen bond that they would really open. A free ligand, or an ion with only water's ligands, usually has the mean of two or three independent searches. Any CCSD(T) value with outer waters is ωB97M-V's, plus what CCSD(T) changes in the reaction without them, in which each proton is for this counted as H₃O⁺ less H₂O. There is none if a species has another form among the waters.", "free_energies": "All methods share the terms for nuclear motion: a rigid rotor with B3LYP-D4's unscaled harmonic vibrations, from differences of its forces, with Grimme's free-rotor entropy for modes under about 100 cm⁻¹. Small imaginary wavenumbers, which waters' nearly free turns often give, count as real. The terms include the spin's multiplicity and the symmetry number, which for a complex and its clusters is that of its donors on the nearest ideal polyhedron, halved if it's chiral and its ligand isn't. A linear complex has the whole molecule's, if that is larger. Other forms, conformers and orbital degeneracy aren't counted. Solutes are at 1 mol/L, and water is the pure liquid.", "energies": "Final energies are single points by PySCF, in the def2-TZVPD basis with density fitting, in SMD's continuum of water at 25 °C, with SMD18's radii for Br and I and at least 2 Å for each metal. Elements past Kr have def2's scalar-relativistic core potentials, and there is no other relativity, no spin–orbit coupling and no counterpoise correction. The second continuum is C-PCM, with 1.2 times the van der Waals radii (1.32 Å for H, and at least 2.4 Å for metals) and no surface tensions. The values in a vacuum are on the same structures. There most ions with two or more negative charges don't bind their last electrons, which only the basis holds in. CCSD(T) is a composite estimate of its basis limit in a vacuum, with ωB97M-V's solvation energy added: Hartree–Fock in quadruple zeta, MP2's correlation extrapolated from triple and quadruple zeta (both by PySCF), and Psi4's DLPNO-CCSD(T) less its local MP2 in triple zeta, with its normal cut-offs, but for a tight one on pairs and looser ones on triples. The bases are jun-cc-pV(n+d)Z for H, B to F and Al to Cl, cc-pwCVnZ for the d block, and aug-cc-pwCVnZ less its highest diffuse shell for the heavier p block, with core potentials from Cu on. The d block's outer cores and the heavier p block's d shells are correlated, and other cores are frozen. On 14 small reactions of ours, the local approximation was 0.014 eV (0.6% of their mean size) from canonical CCSD(T) on average, and at most 0.04 eV (3%), and bound every complex a little too weakly.", "water": "With outer waters, a water molecule's chemical potential is the step from (H₂O)₁₂ to (H₂O)₁₃, by the means of about 16 searches of each. Without them, it's that of one molecule in the continuum, at 55.34 mol/L.", "properties": "Charges, spins and Wiberg's bond orders are of ωB97M-V's orbitals in SMD, in intrinsic atomic orbitals that are built on the free atoms' Hartree–Fock orbitals. The frontier levels are that calculation's too, where the lowest empty one is often a diffuse state, and the dipole is about the centre of mass.", "tests": "Of 464 species that were searched again with twice the starts, 13 came out over 14 kJ/mol lower with outer waters, which is 2.5 powers of ten in a constant, and 13 as much higher. The largest fall was 25 kJ/mol. Of 925 searches of outer waters on ions that had several, 1 ended over 25 kJ/mol above their middle one, or the lower of two. Such a stray is left out, but wouldn't be noticed in a complex with a ligand, which nearly always has only one. In 189 reactions with no outer waters, ωB97M-V/def2-QZVPPD was 2.9 kJ/mol from the main method on average (4.2% of their free energies' mean size). In 189 reactions with no outer waters, ωB97M-V by Psi4 was 0.9 kJ/mol from the main method on average (1.3% of their free energies' mean size).", "runs": "The runs below include those on rival forms, whose warnings needn't apply to the forms that are used."}, "results": [{"model": "with 12 outer waters", "equation": "[Pb(H₂O)₆]²⁺ + C₆H₅N₃ ⇌ [Pb(C₆H₅N₃)(H₂O)₄]²⁺ + 2 H₂O", "known_error": "Against 553 binding constants that were measured, or follow from measured constants, ωB97M-V's values with 12 outer waters were 2.5 powers of ten off on average (50% of their mean size), with a mean error of +1.8. The other methods' average misses were: PBE0-D3(BJ) 3.3, r²SCAN-D4 2.9, CCSD(T) 2.5 (on 131). Between like-charged cases that differ only in the ion or the ligand, the 2741 changes were off by 67% of their measured mean size, and 92% of the 1754 of a power of ten or more had the right sign. Within one oxidation state, the 2708 changes were off by 67% of their measured mean size, and 92% of the 1736 of a power of ten or more had the right sign. The check of ωB97M-V, whose marks were 2 powers of ten, 50% and 85%, was missed. For the 270 with a ligand that we class, like this one, as binding by one donor, the mean error was +0.3, with a standard deviation of 1.9. For the 78 with this case's charges, the mean error was +2.4, with a standard deviation of 1.8. For the 24 with this ion, the mean error was +0.6, with a standard deviation of 2.6. Too few have this ligand to give an error for those.", "scatter": "Independent searches of one solute's outer waters scatter by about 6 kJ/mol, which here is a standard deviation of about 1.4 in the value.", "log₁₀ K of binding": {"ωB97M-V": 0.9, "PBE0-D3(BJ)": 0.6, "r²SCAN-D4": 0.6}, "agreement": "The 3 methods agree in sign, and span 0.3. They share the structures and the model of the water, whose errors aren't in that spread."}, {"model": "with no outer waters", "equation": "[Pb(H₂O)₆]²⁺ + C₆H₅N₃ ⇌ [Pb(C₆H₅N₃)(H₂O)₄]²⁺ + 2 H₂O", "known_error": "Against 553 binding constants that were measured, or follow from measured constants, ωB97M-V's values with no outer waters were 9.3 powers of ten off on average (185% of their mean size), with a mean error of +9.3. The other methods' average misses were: PBE0-D3(BJ) 10.0, r²SCAN-D4 10.1, LC-ωPBE-D3(BJ) 10.4, CCSD(T) 9.1 (on 188). Between like-charged cases that differ only in the ion or the ligand, the 2741 changes were off by 121% of their measured mean size, and 93% of the 1754 of a power of ten or more had the right sign. Within one oxidation state, the 2708 changes were off by 120% of their measured mean size, and 93% of the 1736 of a power of ten or more had the right sign. The check of ωB97M-V, whose marks were 2 powers of ten, 50% and 85%, was missed. For the 270 with a ligand that we class, like this one, as binding by one donor, the mean error was +6.9, with a standard deviation of 5.1. For the 78 with this case's charges, the mean error was +4.3, with a standard deviation of 3.5. For the 24 with this ion, the mean error was +7.2, with a standard deviation of 5.2. Too few have this ligand to give an error for those.", "log₁₀ K of binding": {"ωB97M-V": -1.6, "PBE0-D3(BJ)": -0.3, "r²SCAN-D4": -1.8, "LC-ωPBE-D3(BJ)": 0.0, "CCSD(T)": -0.8}, "agreement": "The 5 methods agree in sign, and span 1.8, or 112% of ωB97M-V's value. They share the structures and the model of the water, whose errors aren't in that spread.", "in_another_continuum": {"ωB97M-V in C-PCM": -1.9}}], "free_energy's_parts_kJ_per_mol": {"ωB97M-V energy in a vacuum": -81.6, "ωB97M-V SMD solvation": 89.6, "B3LYP-D4 nuclear motion, with spin and symmetry": 1.3, "total with no outer waters": 9.2, "ωB97M-V change to the model with outer waters": -14.4, "total with 12 outer waters": -5.2}, "species": [{"species": "[Pb(H₂O)₆]²⁺", "spin": "singlet", "coordination_number": 6, "shape": "distorted pentagonal pyramidal", "bonds_to_the_centre": [{"donor": "H₂O", "B3LYP-D4_lengths_Å": [2.496, 2.624, 2.641, 2.651, 2.682, 2.748], "ωB97M-V_bond_orders": [0.26, 0.2, 0.2, 0.19, 0.18, 0.15]}], "ωB97M-V_charges_e": {"Pb": 1.35, "H₂O, on average": 0.11}, "most_positive_proton": {"on": "O", "ωB97M-V_charge_e": 0.43, "B3LYP-D4_bond_length_Å": 0.972}, "ωB97M-V_levels_eV": {"highest filled": -10.929, "lowest empty": 0.47}, "ωB97M-V_dipole_D": 7.43, "ωB97M-V_SMD_solvation_energy_kJ_per_mol": -942.1, "CCSD_T1_diagnostic": 0.0107, "B3LYP-D4_zero_point_energy_kJ_per_mol": 370.8, "symmetry_number": 5, "searched": {"relaxations by the learned potential": 264, "constitutions ranked by DFT": 13, "forms that DFT began to relax": 8}, "other_forms": [{"form": "[Pb(H₂O)₅]²⁺", "spin": "singlet", "shape": "square pyramidal", "donors": {"H₂O": 5}, "free_energy_above_it_with_no_outer_waters_kJ_per_mol": {"ωB97M-V": -4.6, "PBE0-D3(BJ)": -6.3, "r²SCAN-D4": -2.1, "LC-ωPBE-D3(BJ)": -7.9}}, {"form": "[Pb(H₂O)₄]²⁺", "spin": "singlet", "shape": "seesaw", "donors": {"H₂O": 4}, "free_energy_above_it_with_no_outer_waters_kJ_per_mol": {"ωB97M-V": -4.3, "PBE0-D3(BJ)": -5.6, "r²SCAN-D4": 0.9, "LC-ωPBE-D3(BJ)": -10.1}}, {"form": "[Pb(H₂O)₃]²⁺", "spin": "singlet", "shape": "trigonal pyramidal", "donors": {"H₂O": 3}, "free_energy_above_it_with_no_outer_waters_kJ_per_mol": {"ωB97M-V": -1.7, "PBE0-D3(BJ)": -2.8, "r²SCAN-D4": 7.3, "LC-ωPBE-D3(BJ)": -9.8}}], "forms_compared_with_outer_waters": {"about": "Each is from its own search, and as DFT left it. Their free energies are by ωB97M-V and the learned potential's vibrations, and are unsure by about 10 kJ/mol. ", "forms": [{"form": "[Pb(H₂O)₆]²⁺", "spin": "singlet", "shape": "pentagonal pyramidal", "donors": {"H₂O": 6}, "free_energy_kJ_per_mol": 0}, {"form": "[Pb(H₂O)₅]²⁺", "spin": "singlet", "shape": "square pyramidal", "donors": {"H₂O": 5}, "free_energy_kJ_per_mol": 2}, {"form": "[Pb(H₂O)₇]²⁺", "spin": "singlet", "shape": "pentagonal bipyramidal", "donors": {"H₂O": 7}, "free_energy_kJ_per_mol": 9}]}, "its_clusters_with_outer_waters": [{"hydrogen_bonds_given_to_the_outer_waters": 11, "hydrogen_bonds_taken_from_them": 6, "ωB97M-V_charge_on_them_e": 0.38, "B3LYP-D4_bonds_to_the_centre_Å": {"H₂O": [2.484, 2.65, 2.679, 2.708, 2.711, 2.745]}, "ωB97M-V_chemical_potential_less_that_with_no_outer_waters_kJ_per_mol": 3.3}, {"its_form_in_this_cluster": {"form": "[Pb(H₂O)₅]²⁺", "spin": "singlet", "shape": "square pyramidal", "donors": {"H₂O": 5}}, "hydrogen_bonds_given_to_the_outer_waters": 10, "hydrogen_bonds_taken_from_them": 4, "ωB97M-V_charge_on_them_e": 0.47, "B3LYP-D4_bonds_to_the_centre_Å": {"H₂O": [2.477, 2.546, 2.612, 2.627, 2.678]}, "ωB97M-V_chemical_potential_less_that_with_no_outer_waters_kJ_per_mol": 5.2}]}, {"species": "C₆H₅N₃", "spin": "singlet", "the_ligands'_movable_protons_are_on": {"ring N (like atom 1)": 1}, "most_positive_proton": {"on": "N", "ωB97M-V_charge_e": 0.377, "B3LYP-D4_bond_length_Å": 1.019}, "ωB97M-V_most_negative_donor's_charge_e": -0.27, "ωB97M-V_levels_eV": {"highest filled": -8.981, "lowest empty": 0.652}, "ωB97M-V_dipole_D": 5.94, "ωB97M-V_SMD_solvation_energy_kJ_per_mol": -43.2, "CCSD_T1_diagnostic": 0.0121, "B3LYP-D4_zero_point_energy_kJ_per_mol": 279.1, "symmetry_number": 1, "searched": {"relaxations by the learned potential": 176, "constitutions ranked by DFT": 2, "forms that DFT began to relax": 2}, "its_clusters_with_outer_waters": [{"hydrogen_bonds_given_to_the_outer_waters": 1, "hydrogen_bonds_taken_from_them": 2, "ωB97M-V_charge_on_them_e": -0.08, "ωB97M-V_chemical_potential_less_that_with_no_outer_waters_kJ_per_mol": 19.0}, {"hydrogen_bonds_given_to_the_outer_waters": 1, "hydrogen_bonds_taken_from_them": 2, "ωB97M-V_charge_on_them_e": -0.08, "ωB97M-V_chemical_potential_less_that_with_no_outer_waters_kJ_per_mol": 19.6}, {"hydrogen_bonds_given_to_the_outer_waters": 1, "hydrogen_bonds_taken_from_them": 2, "ωB97M-V_charge_on_them_e": -0.07, "ωB97M-V_chemical_potential_less_that_with_no_outer_waters_kJ_per_mol": 11.4}]}, {"species": "[Pb(C₆H₅N₃)(H₂O)₄]²⁺", "spin": "singlet", "coordination_number": 5, "shape": "irregular, and nearest to square pyramidal", "bonds_to_the_centre": [{"donor": "ring N (like atom 1) of C₆H₅N₃", "B3LYP-D4_lengths_Å": [2.617], "ωB97M-V_bond_orders": [0.28]}, {"donor": "H₂O", "B3LYP-D4_lengths_Å": [2.5, 2.579, 2.637, 2.662], "ωB97M-V_bond_orders": [0.26, 0.23, 0.2, 0.19]}], "ωB97M-V_charges_e": {"Pb": 1.35, "C₆H₅N₃": 0.21, "H₂O, on average": 0.11}, "the_ligands'_movable_protons_are_on": {"ring N (like atom 1)": 1}, "most_positive_proton": {"on": "O", "ωB97M-V_charge_e": 0.43, "B3LYP-D4_bond_length_Å": 0.972}, "ωB97M-V_levels_eV": {"highest filled": -9.303, "lowest empty": 0.207}, "ωB97M-V_dipole_D": 4.57, "ωB97M-V_SMD_solvation_energy_kJ_per_mol": -834.2, "CCSD_T1_diagnostic": 0.0116, "B3LYP-D4_zero_point_energy_kJ_per_mol": 534.0, "symmetry_number": 1, "searched": {"relaxations by the learned potential": 220, "constitutions ranked by DFT": 32, "forms that DFT began to relax": 9}, "other_forms": [{"form": "[Pb(C₆H₅N₃)(H₂O)₅]²⁺", "spin": "singlet", "shape": "octahedral", "donors": {"ring N (like atom 1) of C₆H₅N₃": 1, "H₂O": 5}, "the_ligands'_movable_protons_are_on": {"ring N (like atom 1)": 1}, "free_energy_above_it_with_no_outer_waters_kJ_per_mol": {"ωB97M-V": 11.7, "PBE0-D3(BJ)": 12.5, "r²SCAN-D4": 10.0, "LC-ωPBE-D3(BJ)": 14.1}}, {"form": "[Pb(C₆H₅N₃)(H₂O)₃]²⁺", "spin": "singlet", "shape": "seesaw", "donors": {"ring N (like atom 1) of C₆H₅N₃": 1, "H₂O": 3}, "the_ligands'_movable_protons_are_on": {"ring N (like atom 1)": 1}, "free_energy_above_it_with_no_outer_waters_kJ_per_mol": {"ωB97M-V": 0.7, "PBE0-D3(BJ)": 0.7, "r²SCAN-D4": 2.8, "LC-ωPBE-D3(BJ)": -2.1}}], "B3LYP-D4_harmonic_wavenumbers_cm⁻¹": "65i 9 30 34 64 69 72 76 94 112 112 119 151 153 166 173 207 223 248 275 292 306 368 373 418 431 444 456 474 549 560 580 632 643 674 689 774 794 802 887 914 991 1012 1033 1046 1131 1145 1169 1265 1301 1320 1352 1422 1433 1484 1542 1569 1570 1574 1575 1643 1680 3194 3204 3221 3222 3570 3574 3742 3752 3753 3798 3820 3832 3834", "B3LYP-D4_atoms_Å": "Pb 0.000 0.000 0.000; C -1.474 1.259 3.131; C -2.013 0.065 3.647; C -2.681 0.160 4.857; C -2.821 1.398 5.544; C -2.300 2.582 5.045; C -1.621 2.484 3.819; N -0.988 3.385 3.011; N -0.493 2.791 1.932; N -0.770 1.524 1.983; H -1.905 -0.880 3.114; H -3.118 -0.738 5.301; H -3.359 1.412 6.494; H -2.408 3.534 5.567; O 0.355 2.450 -0.725; O 1.854 -0.416 -1.864; O 2.216 0.599 0.990; O 0.542 -1.767 1.881; H 0.406 -1.399 2.769; H 1.518 -0.255 -2.761; H 2.207 1.481 1.399; H 0.219 2.970 0.096; H -0.059 -2.528 1.833; H 2.463 -0.011 1.705; H 1.275 2.615 -0.989; H -0.866 4.390 3.138; H 2.600 0.198 -1.764", "forms_compared_with_outer_waters": {"about": "Each is from its own search, and as DFT left it. Their free energies are by ωB97M-V and the learned potential's vibrations, and are unsure by about 10 kJ/mol. ", "forms": [{"form": "[Pb(C₆H₅N₃)(H₂O)₄]²⁺", "spin": "singlet", "shape": "square pyramidal", "donors": {"ring N (like atom 1) of C₆H₅N₃": 1, "H₂O": 4}, "the_ligands'_movable_protons_are_on": {"ring N (like atom 1)": 1}, "free_energy_kJ_per_mol": 0}, {"form": "[Pb(C₆H₅N₃)(H₂O)₅]²⁺", "spin": "singlet", "shape": "octahedral", "donors": {"ring N (like atom 1) of C₆H₅N₃": 1, "H₂O": 5}, "the_ligands'_movable_protons_are_on": {"ring N (like atom 1)": 1}, "free_energy_kJ_per_mol": 11}]}, "its_clusters_with_outer_waters": [{"hydrogen_bonds_given_to_the_outer_waters": 7, "hydrogen_bonds_taken_from_them": 3, "ωB97M-V_charge_on_them_e": 0.37, "B3LYP-D4_bonds_to_the_centre_Å": {"ring N (like atom 1) of C₆H₅N₃": [2.649], "H₂O": [2.437, 2.611, 2.628, 2.653]}, "ωB97M-V_chemical_potential_less_that_with_no_outer_waters_kJ_per_mol": -11.6}], "the_first_cluster's_B3LYP-D4_atoms_Å": "Pb 0.000 0.000 0.000; C -1.149 1.635 3.107; C -1.198 0.520 3.965; C -1.359 0.783 5.315; C -1.474 2.112 5.812; C -1.430 3.220 4.977; C -1.260 2.952 3.607; N -1.133 3.737 2.499; N -0.958 2.988 1.417; N -0.971 1.733 1.752; H -1.106 -0.495 3.576; H -1.401 -0.046 6.025; H -1.601 2.261 6.887; H -1.516 4.239 5.357; O 0.237 2.373 -1.063; O 1.949 -0.847 -1.589; O 1.917 0.846 1.245; O 0.590 -1.993 1.609; H 1.239 -1.745 2.286; H 1.779 -0.397 -2.459; H 1.916 1.831 1.418; H -0.037 2.972 -0.340; H 1.075 -2.581 0.974; H 2.001 0.444 2.148; H 1.175 2.577 -1.309; H -1.089 4.778 2.400; H 2.784 -0.440 -1.262; O 1.587 0.713 -3.797; H 0.635 0.964 -3.755; H 2.045 1.447 -3.336; O 1.329 5.472 0.315; H 2.028 6.091 0.053; H 0.988 5.111 -0.520; O 5.008 0.524 3.094; H 5.299 -0.181 2.496; H 4.097 0.266 3.367; O 4.924 2.984 1.850; H 5.161 2.827 0.923; H 4.973 2.091 2.274; O 2.226 3.386 1.939; H 3.214 3.362 1.871; H 1.919 4.133 1.378; O -0.683 6.399 1.982; H -1.366 6.878 1.489; H 0.021 6.196 1.323; O 1.742 -3.347 -0.447; H 1.882 -2.530 -0.981; H 2.624 -3.732 -0.333; O 2.357 0.105 3.791; H 2.135 0.983 4.204; H 1.922 -0.574 4.327; O 2.771 2.579 -2.001; H 3.359 1.992 -1.469; H 3.257 3.407 -2.132; O 3.975 0.648 -0.483; H 4.871 0.468 -0.165; H 3.389 0.701 0.312; O 1.966 2.651 4.581; H 1.104 2.860 4.972; H 1.943 3.037 3.673; O -1.057 1.489 -3.324; H -1.397 2.199 -3.888; H -0.735 1.935 -2.508"}], "run_times": ["a search by a learned potential (OrbMol-v2, with a cheap continuum), with single points by B3LYP-D4 in C-PCM water in PySCF, 3 runs (3 to 25 atoms): 18 to 259 s each on 8 vCPUs (AMD EPYC).", "relaxation of the likeliest forms by B3LYP-D4 in C-PCM water, in PySCF, 3 runs (13 to 22 atoms): 160 to 335 s each on 8 vCPUs (AMD EPYC).", "a search by a learned potential (OrbMol-v2, with a cheap continuum), with single points and forces by B3LYP-D4 in C-PCM water in PySCF (22 atoms): 365 s on 8 vCPUs (AMD EPYC).", "relaxation of the likeliest forms by B3LYP-D4 in C-PCM water, in PySCF, 2 runs (3 to 14 atoms): 17 to 103 s each on 4 vCPUs (AMD EPYC).", "vibrations by B3LYP-D4 in C-PCM water, in PySCF, 5 runs (3 to 14 atoms): 5 to 401 s each on 4 vCPUs (AMD EPYC, Intel Xeon).", "def2-TZVPD single points in PySCF, in four functionals in SMD water, and in ωB97M-V also in C-PCM and a vacuum, 11 runs (3 to 24 atoms): 11 to 930 s each on 4 vCPUs (AMD EPYC, Intel Xeon).", "vibrations by B3LYP-D4 in C-PCM water, in PySCF, 6 runs (16 to 30 atoms): 172 to 1,731 s each on 16 vCPUs (AMD EPYC, Intel Xeon).", "a search for forms with more bound waters by a learned potential (OrbMol-v2, with a cheap continuum), with single points by B3LYP-D4 in C-PCM water in PySCF, 2 runs (22 to 33 atoms): 85 to 138 s each on 8 vCPUs (AMD EPYC, Intel Xeon).", "a search of outer waters by a learned potential (OrbMol-v2, with a cheap continuum), 12 runs (50 to 69 atoms): 512 to 1,620 s each on 32 vCPUs (AMD EPYC, Intel Xeon).", "relaxation with outer waters by B3LYP-D4 in C-PCM water, in PySCF, 9 runs (50 to 58 atoms): 621 to 1,515 s each on 16 vCPUs (AMD EPYC, Intel Xeon).", "def2-TZVPD single points in PySCF, in three functionals in SMD water, 7 runs (50 to 55 atoms): 645 to 1,136 s each on 16 vCPUs (AMD EPYC, Intel Xeon).", "def2-TZVPD single points in PySCF, in three functionals in SMD water, 4 runs (58 to 66 atoms): 743 to 1,877 s each on 32 vCPUs (AMD EPYC, Intel Xeon).", "vibrations with outer waters by B3LYP-D4 in C-PCM water, in PySCF, 14 runs (50 to 63 atoms): 1,050 to 3,539 s each on 32 vCPUs (AMD EPYC, Intel Xeon).", "a search by a learned potential (OrbMol-v2, with a cheap continuum), with single points and forces by B3LYP-D4 in C-PCM water in PySCF (33 atoms): 809 s on 16 vCPUs (Intel Xeon).", "relaxation of the likeliest forms by B3LYP-D4 in C-PCM water, in PySCF, 2 runs (30 to 33 atoms): 395 to 1,301 s each on 16 vCPUs (AMD EPYC).", "def2-TZVPD single points in PySCF, in four functionals in SMD water, and in ωB97M-V also in C-PCM and a vacuum, 3 runs (27 to 30 atoms): 700 to 963 s each on 8 vCPUs (AMD EPYC).", "relaxation with outer waters by B3LYP-D4 in C-PCM water, in PySCF, 3 runs (63 to 69 atoms): 1,136 to 1,258 s each on 32 vCPUs (AMD EPYC, Intel Xeon).", "def2-TZVPD single points in PySCF, in three functionals in SMD water (69 atoms): 1,208 s on 60 vCPUs (AMD EPYC)."]}